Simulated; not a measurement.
{"formula": "Rb5O2Cl", "space_group": "I4/mcm", "property": "relaxed structure and formation energy", "method": {"name": "r²SCAN+rVV10", "program": "dft"}, "notes": ["A learned potential took the relaxation's first steps, and DFT finished it. No distortion of lower symmetry was looked for, except any that an order of spins or orbitals brings, so the crystal may be unstable against one.", "The hull is built from a list of measured and predicted phases of these elements, in the same method. Most of those were relaxed by a learned potential and then loosely by DFT, which in a few left the potential's cell as it was.", "A label such as Rb1 counts that element's sites, in the structure's order.", "The formation energy is relative to bcc Rb, O₂ molecules and Cl₂ molecules.", "The gap in r²SCAN+rVV10 is typically 20 to 30% too narrow, by our tests."], "structure": {"cell": {"a": 7.873, "c": 13.577}, "sites": [["Rb", "4c", 0, 0, 0], ["Rb", "16l", 0.147, 0.647, 0.1199], ["O", "8h", 0.3374, 0.8374, 0], ["Cl", "4a", 0, 0, 0.25]], "relaxed_in": "r²SCAN+rVV10", "before_relaxation": {"source": "a calculated one, made by putting other elements into a structure from the Materials Project or the Crystallography Open Database and relaxing it with the learned potential PET-OMat", "space_group": "I4/mcm", "cell": {"a": 8.053, "c": 14.788}, "sites": [["Rb", "4c", 0, 0, 0], ["Rb", "16l", 0.1486, 0.6486, 0.1128], ["O", "8h", 0.3351, 0.8351, 0], ["Cl", "4a", 0, 0, 0.25]]}}, "values": {"formation_energy_eV_per_atom": -1.406, "energy_above_hull_meV_per_atom": 13, "cohesive_energy_eV_per_atom": 2.8, "band_gap_eV": 1.54, "gap_is_direct": true, "least_direct_gap_eV": 1.54, "density_g_per_cm3": 3.91, "volume_Å3_per_atom": 26.3, "magnetic_order": "none", "dimensions_of_bonding": 3, "is_polar": false, "nearest_neighbours_Å": {"Rb–O": 2.67, "Rb–Cl": 3.39}, "neighbours": {"Rb1": "4 O at 2.95 Å and 2 Cl at 3.39 Å [RbO₄Cl₂ octahedron]", "Rb2": "3 O (1 at 2.67 and 2 at 2.93 Å), 4 Rb (1 at 3.26, 1 at 3.27 and 2 at 3.42 Å) and 2 Cl at 3.49 Å", "O": "8 Rb (2 at 2.67, 4 at 2.93 and 2 at 2.95 Å)", "Cl": "10 Rb (2 at 3.39 and 8 at 3.49 Å)"}, "lowest_mixture_of_other_formulas": [{"formula": "Rb3OCl", "space_group": "Pnma", "share_of_atoms": 0.625, "formation_energy_eV_per_atom": -1.596, "structure_is_from": "the Materials Project"}, {"formula": "Rb2O", "space_group": "Fm-3m", "share_of_atoms": 0.375, "formation_energy_eV_per_atom": -1.123, "structure_is_from": "the Materials Project"}], "energy_above_that_mixture_meV_per_atom": 13}, "notes_on_the_results": {"notes": ["Another structure of this formula, one from Alexandria in space group Cmcm, lies 89 meV per atom above the crystal.", "No moments survive from a start with parallel spins.", "The band gap is direct, at Γ."], "on_the_method": {"known_error": "On compounds with a large volume per atom in our tests, it missed measured formation enthalpies by 0.06 eV per atom and volumes by 1.7% on average. Its competing phases and elements may have used any of our builds. Put on one zero, their energies agreed within 0.13 meV per atom in nine of ten, but about one magnetic run in fifty ended in another state."}}, "run_times": {"relaxation_and_ground_state": ["The learned potential PET-MAD, first guess at the structure, which DFT may not use (16 atoms): 7 s on 4 vCPUs (AMD EPYC).", "r²SCAN+rVV10 single point, 2 runs (16 atoms): 12 s (5×5×5 k-mesh) and 20 s (3×3×3 k-mesh, spin-polarised) on 4 vCPUs (Intel Xeon).", "r²SCAN+rVV10 relaxation (16 atoms, 3×3×3 k-mesh, 6 steps): 6 s on 16 vCPUs (Intel Xeon).", "r²SCAN+rVV10 single point with band energies (16 atoms, 3×3×3 k-mesh, bands at 40 k-points): 8 s on 16 vCPUs (Intel Xeon).", "r²SCAN+rVV10 single point with band energies (16 atoms, 3×3×3 k-mesh, bands at 8 k-points): 9 s on 4 vCPUs (Intel Xeon).", "Together these used 6.9 vCPU-minutes."]}}